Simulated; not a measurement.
{"formula": "Na2ZrSi4O11", "space_group": "C2/c", "property": "phonon spectrum", "method": {"name": "harmonic phonons by finite displacements in r²SCAN", "program": "Our DFT code for the forces and phonopy 4.13 for the interpolation, with our own scripts for the force constants and sums", "known_error": "In our tests of r²SCAN, 11 of 136 crystals with a measured structure had an imaginary mode, and in 7 crystals whose lowest mode was at 20i to 73i cm⁻¹, VASP's lay within 9 cm⁻¹ of it."}, "notes": ["The force constants are from frozen waves at 6 distinct wavevectors, on a superlattice that is at least 14 Å across.", "The LO–TO splitting is from Born charges and ε∞ found by perturbation theory in our DFT code with r²SCAN.", "The optical frequencies at Γ are without the shift of the longitudinal modes.", "The zone's boundary is listed only where a wave doubles the cell.", "The dispersion's lines are in the reciprocal axes of the conventional cell, and run from Γ up to the wave that doubles the primitive cell. A point with * is interpolated, which is least sure for the lowest branches, and can make a real mode imaginary. At ζ = 0 the longitudinal modes have their shift for that direction. Only the lowest and the highest modes are listed, and … stands for the rest.", "A negative frequency is an imaginary one.", "Wavevectors q are in the reciprocal axes of the conventional cell.", "The remaining notes are on the crystal's structure and ground state.", "The gap in r²SCAN is typically 20 to 30% too narrow, by our tests."], "caution": "Some of these results are doubtful; see the notes after them.", "structure": {"cell": {"a": 11.061, "b": 10.128, "c": 8.582, "beta": 100.43}, "sites": [["Na", "4e", 0, 0.5752, 0.25], ["Na", "4e", 0, 0.8928, 0.25], ["Zr", "4c", 0.25, 0.25, 0], ["Si", "8f", 0.0503, 0.2837, 0.4279], ["Si", "8f", 0.2356, 0.0711, 0.3607], ["O", "4e", 0, 0.3402, 0.25], ["O", "8f", 0.0553, 0.2691, 0.9678], ["O", "8f", 0.1162, 0.1419, 0.4162], ["O", "8f", 0.1428, 0.4, 0.5043], ["O", "8f", 0.2102, 0.0845, 0.8528], ["O", "8f", 0.2393, 0.3665, 0.8019]], "relaxed_in": "r²SCAN", "starting_structure": "a measured one from the Crystallography Open Database"}, "values": {"has_imaginary_modes": true, "most_imaginary_frequency_cm-1": -37, "most_imaginary_at": "q = (1/2, 1/2, 1/2)", "highest_frequency_cm-1": 1185, "optical_frequencies_at_gamma_cm-1": [-16, 61, 69, 71, 78, 80, 87, 95, 109, 114, 118, 121, 123, 136, 141, 144, 144, 148, 152, 167, 175, 179, 180, 188, 189, 195, 205, 206, 217, 223, 226, 239, 247, 254, 263, 266, 276, 292, 297, 298, 301, 312, 318, 320, 320, 325, 329, 340, 354, 354, 355, 358, 369, 391, 400, 402, 404, 413, 432, 440, 448, 452, 453, 466, 472, 489, 493, 514, 515, 532, 535, 547, 557, 598, 619, 637, 674, 696, 715, 734, 781, 784, 824, 944, 946, 950, 956, 962, 978, 989, 991, 992, 994, 1014, 1033, 1038, 1064, 1075, 1086, 1096, 1102, 1107, 1127, 1128, 1144], "highest_longitudinal_frequency_at_gamma_cm-1": 1185, "frequencies_at_zone_boundary_cm-1": {"q = (1/2, 1/2, 1/2)": [-37, 37, 55, 65, 71, 74, 88, 96, 98, 99, 103, 105, 107, 119, 126, 130, 133, 135, 143, 144, 149, 153, 163, 164, 173, 175, 183, 195, 202, 205, 210, 211, 217, 226, 250, 251, 253, 262, 265, 275, 280, 284, 299, 304, 310, 313, 321, 324, 332, 334, 344, 346, 354, 360, 375, 375, 385, 405, 408, 416, 429, 435, 436, 446, 453, 455, 462, 467, 491, 494, 513, 528, 532, 537, 546, 550, 616, 633, 635, 672, 711, 717, 737, 777, 779, 810, 927, 950, 964, 966, 979, 979, 986, 987, 993, 1014, 1034, 1036, 1043, 1073, 1079, 1088, 1092, 1107, 1120, 1123, 1148, 1178], "q = (1/2, 1/2, 0)": [13, 51, 63, 64, 74, 78, 82, 88, 90, 100, 102, 105, 108, 110, 125, 127, 131, 133, 137, 144, 150, 158, 170, 174, 175, 186, 189, 192, 193, 198, 206, 209, 216, 222, 231, 251, 254, 263, 264, 278, 284, 295, 295, 302, 310, 312, 320, 330, 336, 340, 346, 347, 352, 355, 359, 377, 402, 404, 409, 412, 429, 434, 436, 450, 455, 462, 469, 477, 490, 496, 524, 526, 532, 532, 543, 544, 609, 612, 654, 656, 712, 716, 752, 759, 800, 802, 937, 950, 955, 958, 977, 978, 984, 991, 1000, 1004, 1034, 1036, 1058, 1062, 1083, 1091, 1095, 1110, 1112, 1126, 1155, 1167], "q = (1, 0, 0)": [14, 46, 57, 63, 67, 69, 76, 82, 99, 102, 102, 111, 115, 115, 117, 126, 127, 130, 134, 141, 156, 160, 163, 167, 168, 186, 189, 193, 198, 204, 206, 226, 226, 233, 240, 243, 265, 272, 276, 278, 283, 288, 290, 291, 302, 306, 312, 317, 318, 327, 336, 340, 347, 348, 368, 387, 400, 402, 406, 410, 434, 441, 444, 449, 460, 463, 471, 478, 499, 507, 508, 528, 532, 535, 543, 552, 608, 621, 634, 667, 711, 726, 742, 773, 776, 795, 947, 948, 962, 966, 971, 978, 987, 991, 1004, 1014, 1023, 1025, 1038, 1044, 1087, 1097, 1098, 1118, 1128, 1136, 1145, 1157], "q = (0, 0, 1/2)": [40, 40, 56, 56, 76, 76, 78, 78, 94, 94, 98, 98, 105, 105, 118, 118, 136, 136, 143, 143, 150, 150, 160, 160, 176, 176, 198, 198, 204, 204, 219, 219, 223, 223, 236, 236, 270, 270, 277, 277, 295, 295, 298, 298, 309, 309, 321, 321, 325, 325, 349, 349, 351, 351, 363, 363, 402, 402, 409, 409, 427, 427, 441, 441, 446, 446, 476, 476, 505, 505, 524, 524, 537, 537, 549, 549, 613, 613, 654, 654, 707, 707, 756, 756, 808, 808, 943, 943, 956, 956, 981, 981, 987, 987, 998, 998, 1036, 1036, 1066, 1066, 1088, 1088, 1102, 1102, 1126, 1126, 1149, 1149], "q = (1, 0, 1/2)": [42, 42, 64, 64, 83, 83, 90, 90, 102, 102, 107, 107, 116, 116, 125, 125, 137, 137, 146, 146, 154, 154, 162, 162, 170, 170, 196, 196, 197, 197, 211, 211, 215, 215, 241, 241, 256, 256, 278, 278, 285, 285, 296, 296, 305, 305, 318, 318, 329, 329, 337, 337, 352, 352, 382, 382, 402, 402, 406, 406, 435, 435, 454, 454, 456, 456, 461, 461, 493, 493, 523, 523, 532, 532, 554, 554, 620, 620, 658, 658, 716, 716, 754, 754, 787, 787, 949, 949, 955, 955, 981, 981, 986, 986, 999, 999, 1035, 1035, 1052, 1052, 1081, 1081, 1110, 1110, 1130, 1130, 1155, 1155]}, "dispersion_cm-1": {"(ζ, 0, 0)": {"ζ = 0": [-16, 0, 0, 0, 61, 69, 71, 78, 80, 95, 98, 114, 114, 118, 121, 123, 136, "…", 1107, 1109, 1127, 1144, 1166], "ζ = 1/4*": [-29, 34, 36, 58, 59, 72, 77, 84, 86, 92, 98, 105, 108, 117, 124, "…", 1110, 1112, 1124, 1146, 1164], "ζ = 1/2*": [19, 47, 54, 58, 72, 78, 84, 85, 96, 97, 100, 105, 114, 114, 121, "…", 1113, 1119, 1121, 1150, 1158], "ζ = 1": [14, 46, 57, 63, 67, 69, 76, 82, 99, 101, 102, 111, 115, 115, 117, "…", 1118, 1128, 1136, 1145, 1157]}, "(0, ζ, 0)": {"ζ = 0": [-16, 0, 0, 0, 61, 69, 72, 78, 80, 87, 95, 109, 114, 118, 121, 126, 139, "…", 1107, 1109, 1128, 1144, 1185], "ζ = 5/12*": [-37, 43, 48, 56, 58, 67, 86, 86, 86, 92, 101, 102, 108, 112, 125, 127, "…", 1101, 1117, 1126, 1148, 1179], "ζ = 1/2*": [-37, 46, 51, 56, 58, 69, 84, 86, 88, 95, 102, 103, 112, 116, 125, "…", 1101, 1120, 1127, 1149, 1177], "ζ = 1": [14, 46, 57, 63, 67, 69, 76, 82, 99, 101, 102, 111, 115, 115, 117, "…", 1118, 1128, 1136, 1145, 1157]}, "(0, 0, ζ)": {"ζ = 0": [-16, 0, 0, 0, 65, 69, 71, 78, 80, 94, 95, 111, 114, 118, 121, 123, 136, "…", 1107, 1127, 1127, 1144, 1153], "ζ = 1/12*": [-17, 14, 18, 20, 63, 70, 70, 78, 81, 94, 96, 112, 114, 114, 121, "…", 1107, 1127, 1127, 1144, 1153], "ζ = 1/4*": [14, 37, 45, 51, 57, 62, 78, 83, 88, 96, 97, 103, 112, 117, 121, "…", 1106, 1126, 1127, 1146, 1152], "ζ = 1/2": [40, 40, 56, 56, 76, 76, 78, 78, 94, 94, 98, 98, 105, 105, 118, 118, 136, 136, 143, 143, 150, 150, 160, 160, 176, 176, 198, 198, 204, 204, "…", 1066, 1066, 1088, 1088, 1102, 1102, 1126, 1126, 1149, 1149]}}, "density_of_states": {"bin_width_cm-1": 100, "percent_of_modes": [9, 17, 13, 13, 12, 6, 4, 5, 1, 8, 7, 5], "percent_imaginary": 0.5}, "mean_frequency_cm-1": null, "zero_point_energy_meV_per_atom": null, "vibrational_entropy_J_per_K_mol_atoms": null, "isochoric_heat_capacity_J_per_K_mol_atoms": null}, "ground_state": {"method": "r²SCAN", "program": "our DFT code", "energy_above_hull_meV_per_atom": 0, "magnetic_order": "none"}, "notes_on_the_results": {"notes": ["There are imaginary modes at 2 of the 6 wavevectors that were calculated. The lowest calculated mode is 37i cm⁻¹ at q = (1/2, 1/2, 1/2). It has 84% of its kinetic energy on O. O moves furthest. So the crystal would distort at 0 K, unless zero-point motion prevents it. Heat can make such a structure stable, which harmonic phonons can't show.", "The sums over the modes don't count as values, since they need every mode to be real. With every imaginary mode, which is 0.5% of all, taken as a real one of the same size, the sums over the zone give a mean frequency of 470 cm⁻¹, a zero-point energy of 87.3 meV per atom, and at 298 K an entropy of 18.2 and a heat capacity of 16.7 J/(K·mol of atoms). The lowest gap in the spectrum runs from 571 to 598 cm⁻¹."]}, "run_times": {"this_property": ["Our DFT code, r²SCAN single point, 257 runs: from 9 s (36 atoms, 32 k-points) to 41 s (72 atoms, 16 k-points) on 16 vCPUs, summing to 95 min.", "Our DFT code, r²SCAN DFPT permittivity and Born charges with their ground state (36 atoms, 18 k-points, further k-points of its own for the field's response): 23 s on 16 vCPUs (AMD EPYC).", "phonopy, phonon spectrum and thermal properties from given force constants (36 atoms): 13 s on 4 vCPUs (AMD EPYC).", "phonopy, phonon density of states from given force constants (36 atoms): 5 s on 4 vCPUs (AMD EPYC).", "phonopy, phonon dispersion from given force constants (36 atoms): 2 s on 4 vCPUs (AMD EPYC).", "Together these used 26 vCPU-hours."]}}